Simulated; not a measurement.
{"formula": "ScCu5Ga7", "space_group": "Imm2", "property": "plasma frequency and Fermi velocity", "method": {"name": "r²SCAN", "program": "The DFT code and BoltzTraP2 26.3.1", "known_error": "In our tests on 28 metals, its plasma frequencies missed the measured ones by 13% in the median and were mostly too high, most of all in the magnets Fe and FeSn, at 1.7 and 2.6 times the measured."}, "notes": ["BoltzTraP2 interpolated the bands from 1352 irreducible k-points. The sums over the Fermi surface are at 300 K, without spin–orbit coupling. The plasma frequency is Drude's, unscreened. All electrons are taken to have one mean free path λ, which isn't calculated. Correlations that make electrons heavier are left out."], "values": {"plasma_frequency_eV": 4.93, "rms_fermi_velocity_1e5_m_per_s": 7.28, "resistivity_times_mean_free_path_1e-16_ohm_m2": 15.8, "lowest_plasma_frequency_eV": 4.74, "highest_plasma_frequency_eV": 5.12, "resistivity_times_mean_free_path_along_best_axis_1e-16_ohm_m2": 14.7, "resistivity_times_mean_free_path_along_worst_axis_1e-16_ohm_m2": 18.1}, "structure": {"cell": {"a": 5.132, "b": 8.666, "c": 8.39}, "sites": [["Sc", "2a", 0, 0, 0], ["Cu", "2b", 0, 0.5, 0.2593], ["Cu", "8e", 0.2477, 0.2523, 0.7466], ["Ga", "2a", 0, 0, 0.3494], ["Ga", "2a", 0, 0, 0.6552], ["Ga", "2b", 0, 0.5, 0.7322], ["Ga", "4d", 0, 0.3133, 0.4893], ["Ga", "4d", 0, 0.3385, 0.0054]], "relaxed_in": "r²SCAN", "starting_structure": "a calculated one from the Alexandria database"}, "ground_state": {"method": "r²SCAN", "program": "dft", "energy_above_hull_meV_per_atom": 31, "magnetic_order": "none"}, "notes_on_the_results": {"notes": ["The plasma frequency is 5.12 eV along a, 4.92 along b and 4.74 along c, with a root mean square of 4.93. On their own k-mesh, these sums have 0.25 states per eV and atom at the Fermi level.", "The resistivity times λ is 14.7 × 10⁻¹⁶ Ω m² along a, 14.9 along b and 18.1 along c, with a harmonic mean of 15.8."]}, "run_times": {"this_property": ["r²SCAN single point with band energies, 8 runs (13 atoms, 256 k-points): from 17 s (bands at 72 k-points) to 64 s (bands at 676 k-points) on 16 vCPUs (AMD EPYC), summing to 5.2 min.", "BoltzTraP2, band interpolation and Boltzmann transport, 4 runs (13 atoms, 5 bands): from 7 s (72 irreducible k-points) to 16 s (1,352 irreducible k-points) on 4 vCPUs (AMD EPYC), summing to 38 s.", "Together these used 86 vCPU-minutes."]}}